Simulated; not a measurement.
{"formula": "Rb3Pa2PuTe6", "space_group": "C2/m", "property": "plasma frequency and Fermi velocity", "method": {"name": "r²SCAN+rVV10", "program": "The DFT code and BoltzTraP2 26.3.1", "known_error": "In our tests on 28 metals, its plasma frequencies missed the measured ones by 13% in the median and were mostly too high, most of all in the magnets Fe and FeSn, at 1.7 and 2.6 times the measured."}, "notes": ["BoltzTraP2 interpolated the bands from 999 irreducible k-points. The sums over the Fermi surface are at 300 K, without spin–orbit coupling. The plasma frequency is Drude's, unscreened. All electrons are taken to have one mean free path λ, which isn't calculated. Correlations that make electrons heavier are left out.", "In reality an actinide's 5f bands are much changed by spin–orbit coupling and by correlation, which are left out, so these figures are only a rough guide wherever those bands reach the Fermi level.", "These are the figures of the magnetic order that is given, and can change much with that order.", "The remaining notes are on the crystal's structure and ground state.", "Few compounds of Pa have been made, so a missing competing phase is likelier than usual.", "A partly filled 5f shell has several states in r²SCAN, and a calculation can end in one that is up to 0.1 eV per atom above the lowest, with another gap and another ranking of the magnetic orders. In our tests, r²SCAN's volumes for metals with moments on uranium, plutonium or americium ran from 6% too small to 15% too large.", "DFT can miss strong correlation in the 5f bands of protactinium and plutonium, so the real states at the Fermi level may be quite different.", "r²SCAN+rVV10 can give a metal moments that are too large, or that the real one lacks, and can choose the wrong order."], "caution": "The crystal's structure or ground state is in some doubt; see the notes after the results.", "structure": {"cell": {"a": 7.925, "b": 13.643, "c": 8.889, "beta": 107.16}, "sites": [["Rb", "2a", 0, 0, 0], ["Rb", "4g", 0, 0.3349, 0], ["Pa", "4h", 0, 0.1638, 0.5], ["Pu", "2d", 0, 0.5, 0.5], ["Te", "4i", 0.2326, 0, 0.7094], ["Te", "8j", 0.2375, 0.3297, 0.7069]], "relaxed_in": "r²SCAN+rVV10", "starting_structure": "a calculated one from the Alexandria database"}, "values": {"plasma_frequency_eV": 0.52, "rms_fermi_velocity_1e5_m_per_s": 1.06, "resistivity_times_mean_free_path_1e-16_ohm_m2": 248, "lowest_plasma_frequency_eV": 0.35, "highest_plasma_frequency_eV": 0.59, "resistivity_times_mean_free_path_along_best_axis_1e-16_ohm_m2": 190, "resistivity_times_mean_free_path_along_worst_axis_1e-16_ohm_m2": 624, "spin_polarisation_of_current_percent": 100}, "ground_state": {"method": "r²SCAN+rVV10", "program": "dft", "energy_above_hull_meV_per_atom": 0, "magnetic_order": "ferromagnetic", "kind_of_order_is_decided_in_this_method": false}, "notes_on_the_results": {"notes": ["The plasma frequency is 0.59 eV at 6° from a, 0.57 along b and 0.35 at 6° from the normal to the ab plane, with a root mean square of 0.52.", "The resistivity times λ is 190 × 10⁻¹⁶ Ω m² at 4° from a, 191 along b and 624 at 4° from the normal to the ab plane, with a harmonic mean of 248.", "The mean plasma frequency is 0.52 eV for the majority spin and 0.00 eV for the minority spin, which add in squares. In these sums the two spins have 0.35 and 0.00 states per eV and atom. With one relaxation time, the current's spin polarisation is 100%, in favour of the majority spin.", "The remaining notes are on the crystal's structure and ground state.", "The ground state's moments on protactinium and plutonium are the spins alone, without the orbital moments that spin–orbit coupling brings. The real moments on protactinium and plutonium, and their order, may be quite different, and in many such metals they vanish.", "The magnetic order is undecided, since the lowest states are too close to rank with confidence.", "Spin–orbit coupling takes the ground state's density of states at the Fermi level from 0.41 to 0.51 per eV per atom."]}, "run_times": {"this_property": ["r²SCAN+rVV10 single point with band energies, 13 runs (12 atoms, 240 k-points, spin-polarised): from 4.1 min (bands at 500 k-points) to 50 min (bands at 320 k-points) on 16 vCPUs, summing to 4.3 h.", "BoltzTraP2, band interpolation and Boltzmann transport, 4 runs (12 atoms, 13 bands): from 2 s (55 irreducible k-points) to 7 s (999 irreducible k-points) on 4 vCPUs (AMD EPYC), summing to 14 s.", "Together these used 68 vCPU-hours."]}}